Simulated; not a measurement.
{"formula": "NiIrO4", "space_group": "P2/c", "property": "magnetic ordering temperature, exchange couplings and magnons", "method": {"name": "r²SCAN linear response, with a classical Monte Carlo", "program": "The DFT code and UppASD 6.0.2", "known_error": "On insulators it came within a fifth of the measured ordering temperature for 10 of 16 in our first test, but within a quarter for only 3 of 11 in a second, where it gave 0.5 to 5 times the measured one."}, "notes": ["The spins are turned slightly, with all the electrons free to relax, and the energy is mapped on E = −Σ J e·e over pairs of unit vectors, so a positive J favours parallel spins.", "The response is on a k-mesh of 396 points, with 252 empty bands and a smearing of 0.1 eV.", "The response leaves out the U with which the crystal was relaxed.", "The Curie–Weiss temperature is much rougher than an ordering temperature, and can have the wrong sign where couplings compete.", "An element's sites are numbered as they come in the structure.", "The values leave out spin–orbit coupling.", "The remaining notes are on the crystal's structure and ground state.", "The ground state's two gaps alone don't show whether spin–orbit coupling has inverted the bands.", "The magnetic orders were compared without spin–orbit coupling, which is strong on Ir, and can change which is lowest.", "r²SCAN+U can choose the wrong magnetic order, or give one to a crystal that really has none."], "caution": "The crystal's structure or ground state is in some doubt; see the notes after the results.", "structure": {"cell": {"a": 4.424, "b": 5.559, "c": 5.026, "beta": 91.23}, "sites": [["Ni", "2e", 0, 0.1499, 0.25], ["Ir", "2f", 0.5, 0.6599, 0.25], ["O", "4g", 0.2407, 0.1172, 0.5914], ["O", "4g", 0.2712, 0.3916, 0.0707]], "relaxed_in": "r²SCAN+U (U = 2.4 eV on Ni)", "starting_structure": "a calculated one from the Open Quantum Materials Database"}, "values": {"neel_temperature_K": null}, "ground_state": {"method": "r²SCAN+U", "program": "dft", "energy_above_hull_meV_per_atom": 39, "magnetic_order": "antiferromagnetic"}, "notes_on_the_results": {"notes": ["Since this calculation closes the gap, none of the figures below is given as a value.", "In this calculation it is a metal, although the ground state has a gap, so what follows are a metal's couplings and may be far from the insulator's. Its spins are Ni 1.45 and Ir 2.01 μB, with what they induce around them. The moment on O1 (0.25 μB) counts as induced, and not as a spin.", "The chief couplings in meV, each with the first atom's number of such neighbours and how their spins lie: Ni–Ni +15.8 (2 at 3.02 Å, parallel); Ir–Ir −27.5 (2 at 3.08 Å, opposed); Ni–Ir −8.4 (2 at 3.48 Å, opposed), −16.2 (2 at 3.51 Å, opposed), −12.1 (2 at 3.54 Å, opposed), −6.6 (2 at 3.60 Å, parallel).", "All of one atom's couplings add up to: Ni +102, Ir +113 meV. In such a sum each counts as positive where it favours this order. The model fades them out between 7 and 14 Å, and each sum is of the faded ones, though the chief couplings are given whole. In the model, parallel spins lie 109 meV per spin above this order, with the structure held.", "In the model this order is stable against every small turn, so no spiral, canting or other order lies lower.", "In a classical Monte Carlo (UppASD) it orders at 292 K, against 416 K in mean field. The Curie–Weiss temperature is −471 K.", "Magnons, by UppASD's linear spin-wave theory without anisotropy: their band is 201 meV wide, and long waves travel at 46 km/s in the fastest direction and 25 in the slowest. The higher magnons would be broadened by the electrons' spin flips.", "The remaining notes are on the crystal's structure and ground state.", "The crystal's relaxation began in space group P-1 with 12 atoms in the primitive cell, and ended within 0.03 Å of the higher symmetry of space group P2/c.", "The crystal lies 39 meV per atom above another structure of this formula, one from OQMD in space group Cmmm.", "The crystal has moments on Ir, which has no U, and in our tests on such compounds so narrow a gap in r²SCAN+U was typically a seventh of HSE06's."]}, "run_times": {"this_property": ["r²SCAN single point (24 atoms, 60 k-points, spin-polarised, light settings): 15 s on 16 vCPUs (AMD EPYC).", "r²SCAN single point with exchange couplings (24 atoms, 396 k-points, spin-polarised): 2.9 h on 32 vCPUs (AMD EPYC).", "UppASD, classical Heisenberg Monte Carlo temperature scan with the model's ground state and spin waves (8 spins and 1,452 couplings per cell, supercells of some thousands of spins): 34 s on 16 vCPUs (AMD EPYC).", "Together these used 94 vCPU-hours."]}}